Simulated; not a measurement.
{"title": "Infrared bands before and after a step. First ligand exchange, on Si₀.₅Ge₀.₅(100), with OH on each dimer's Si and H on its Ge, on alternate sides of the row: SiMe₃(NMe₂) binds at O–H and loses NMe₂ as HNMe₂", "sort": "first ligand exchange", "process": "Steps of this sort occur in an inhibitor's adsorption for area-selective deposition. These molecules and this surface are one of many combinations that were calculated for comparison, and need not be a working process.", "equation": "O–H* + SiMe₃(NMe₂) → O–SiMe₃* + HNMe₂", "notation": "A star marks what is bound to the surface. Me is methyl and NMe₂ is dimethylamido.", "surface": "Si₀.₅Ge₀.₅(100), with OH on each dimer's Si and H on its Ge, on alternate sides of the row", "molecules": ["SiMe₃(NMe₂), (dimethylamino)trimethylsilane (DMATMS)", "HNMe₂, dimethylamine"], "series": [{"series": "on several surfaces: SiMe₃(NMe₂) binds at X–H and loses NMe₂ as HNMe₂", "what_changes": "the surface", "here": "Si₀.₅Ge₀.₅(100), with OH on each dimer's Si and H on its Ge, on alternate sides of the row"}], "method": {"structures": "The slab was cut from the bulk crystal, with 7 atomic layers and an H-capped back. The lowest 2 layers and their H are held. The best arrangements from annealing with the learned potential PET-MAD-S were at most 0.01 eV lower in DFT. The cell has r²SCAN+rVV10's own lattice constants. The alloy is one random arrangement, with each layer half Ge and every dimer Si–Ge, whereas Ge gathers at a real face. A learned potential (or in a few steps a rule) proposed the step's product, and r²SCAN+rVV10 in our DFT code relaxed it and the surface before the step. Lower forms may exist. The periodic cell is 11.07 by 11.07 Å at 90°, with about 10 Å of vacuum along z. For this record each method relaxed all but the 32 held atoms again, in that same cell, by our quasi-Newton optimiser on VASP's forces, to 0.015 eV/Å unless a doubt says otherwise.", "dft": "Plane-wave PAW DFT in VASP 6.6.1, with a cutoff of 520 eV, a 2×2 mesh of k-points shifted from Γ by 0.5 and 0.5 of a step, Gaussian smearing of 0.01 eV, a dipole correction, and no spin unless a note says so. The slab's Ge has no semicore shells, but for some or all of the atoms that move. A value is r²SCAN+rVV10's unless it names another method.", "vibrations": "Each method's force constants are from central differences of its forces, at ±0.03 Å, or ±0.015 Å for an H on C, N, O, F or another H. Only the atoms whose positions are listed move: the added and the reacting groups, some other groups whose bond to H the step stretches, shortens or turns, and some of the atoms that hold them. The others are held in place, and atoms that a translation of the slab relates share their constants.", "bands": "A band gathers nearby modes with one assignment, and gives their summed intensity and their mean wavenumber, weighted by the intensities of r²SCAN+rVV10's modes. Another method's modes, and those with every moving H replaced by D, are matched by overlap, and left out where that is poor. Modes under 300 cm⁻¹ aren't given, nor the slab's own, nor most that are dark because like groups move out of phase. A band's coupling is the kinetic energy that the held neighbours would have as free masses, as a share of its own. It's stated from 4%, where the band is less sure, and the band is left out from 8%, or from 30% for a ligand's own motion. Some that are given still lie among the slab's own phonons, and would mix with them.", "assignments": "Our code makes the assignments, by each bond's share of the potential energy and the bends' kinetic energies. Shares are rough for bends, and for bonds in a ring or a bridge, so a name with a share under half is unsure too. “On” lists a group's bonded neighbours, and a dash says nothing of a bond's order. Symmetric and antisymmetric compare a bridge's bonds to like atoms, and otherwise the like bonds of the atom that is named first. A skeletal bend changes the directions of the named atom's bonds to heavy atoms. Its share is scaled down above 1100 cm⁻¹, where such motion is mostly recoil. A group is called hydrogen-bonded if its H points towards a C, N, O or F within 2.2 Å, and weakly so within 2.6 Å. Those limits are 2.3 and 2.9 Å for a heavier chalcogen or halogen, and 1.8 and 2.05 Å for a hydride. A force constant is the Cartesian one between the bond's two atoms, along the bond, and not a valence one.", "intensities": "An intensity is the usual double-harmonic one, per mole of cells, for only the named directions of the field. The normal one is from the slope of the whole cell's dipole, so it includes the slab's screening, and is that for a field in the vacuum. That slope is found from the forces in fields of ±0.1 V/Å. The in-plane one sums both directions, from PBEsol's Born charges by perturbation theory, with no dipole correction. These are rough on so few k-points, and what their sum misses zero by is taken off the slab's own heavy atoms. ", "anharmonicity": "“With anharmonicity” is an estimate for stretches of H, which takes each bond as a Morse oscillator whose exponent is from DFT's forces at ±0.06 Å, with one exponent for all of a carbon's H. It's rough for hydrogen-bonded groups."}, "known_errors": ["Against 31 measured bands of groups on semiconductors, r²SCAN+rVV10's wavenumbers (with anharmonicity for stretches of H, and otherwise harmonic) are a median 0.6% off, or 12 cm⁻¹, with 12 too high. 30 are within 6%, and the worst is 7% off. Of 23 differences of 20 cm⁻¹ or more between like bands, 23 have the right sign, and their median error is 30%. That passed our marks, which were a median of 2.5%, nine in ten within 6%, four signs in five, and differences to 50%.", "Intensities weren't checked on surfaces. In 21 measured bands of 8 small gases, r²SCAN+rVV10's are a median 18% off, and lie between 0.7 and 1.6 times the measured ones, which are themselves unsure by 10 to 20%.", "The former's intensities of over 10 km/mol changed by a median of under 1% (at most 87%).", "The former's intensities of over 10 km/mol changed by a median 3% (at most 25%).", "Wavenumbers are unscaled, and are for this one structure at rest, with its periodic images moving in phase. Overtones, Fermi resonances, line widths, temperature, other conformers and sites, and coupling to groups that are held are all left out."], "before_the_step": {"moving_atoms": "Ge₂Si₃H₅O₃", "modes_given": "15 of 39", "bands": [{"assignment": "O–H stretch of OH on Si", "at": "O73 O79 O82", "modes": 3, "harmonic_per_cm": {"r²SCAN+rVV10": 3800, "rev-vdW-DF2": 3664, "PBEsol": 3692}, "range_per_cm": [3798, 3805], "with_anharmonicity_per_cm": 3611, "harmonic_with_D_per_cm": 2767, "bond_Å": {"r²SCAN+rVV10": 0.962, "rev-vdW-DF2": 0.973, "PBEsol": 0.973}, "force_constant_eV_per_Å2": 49.6}, {"assignment": "Ge–H stretch of GeH on three Si", "at": "Ge50", "modes": 1, "harmonic_per_cm": {"r²SCAN+rVV10": 2042, "rev-vdW-DF2": 1956, "PBEsol": 1985}, "with_anharmonicity_per_cm": 1959, "harmonic_with_D_per_cm": 1453, "bond_Å": {"r²SCAN+rVV10": 1.544, "rev-vdW-DF2": 1.558, "PBEsol": 1.551}, "force_constant_eV_per_Å2": 14.6}, {"assignment": "Ge–H stretch of GeH on Ge and two Si", "at": "Ge56", "modes": 1, "harmonic_per_cm": {"r²SCAN+rVV10": 2035, "rev-vdW-DF2": 1948, "PBEsol": 1978}, "with_anharmonicity_per_cm": 1954, "harmonic_with_D_per_cm": 1449, "bond_Å": {"r²SCAN+rVV10": 1.545, "rev-vdW-DF2": 1.559, "PBEsol": 1.553}, "force_constant_eV_per_Å2": 14.6}, {"assignment": "Si–O stretch of OH on Si", "at": "O73 O79 O82", "share_percent": 56, "mixed_with": "bend of OH on Si (26%); motion of the slab's own bonds (18%)", "modes": 3, "harmonic_per_cm": {"r²SCAN+rVV10": 806, "rev-vdW-DF2": 776, "PBEsol": 782}, "range_per_cm": [792, 813], "by_field_per_cm": {"normal": 812, "in_plane": 802}, "bond_Å": {"r²SCAN+rVV10": 1.66, "rev-vdW-DF2": 1.677, "PBEsol": 1.67}, "force_constant_eV_per_Å2": 24.3}, {"assignment": "bend of GeH on three Si", "at": "Ge50", "modes": 2, "harmonic_per_cm": {"r²SCAN+rVV10": 563, "rev-vdW-DF2": 534, "PBEsol": 537}, "range_per_cm": [548, 573], "harmonic_with_D_per_cm": 403, "normal_intensity_km_per_mol": {"r²SCAN+rVV10": 0.9, "rev-vdW-DF2": 1.1, "PBEsol": 1.0}}, {"assignment": "bend of GeH on Ge and two Si", "at": "Ge56", "modes": 2, "harmonic_per_cm": {"r²SCAN+rVV10": 562, "rev-vdW-DF2": 531, "PBEsol": 535}, "range_per_cm": [546, 568], "harmonic_with_D_per_cm": 401, "normal_intensity_km_per_mol": {"r²SCAN+rVV10": 0.7, "rev-vdW-DF2": 0.7, "PBEsol": 0.4}}], "positions_Å": "Si49 6.04 5.09 13.89; Ge50 8.79 7.77 13.88; Si53 10.53 6.03 13.91; Si55 11.55 10.61 13.84; Ge56 14.32 13.22 13.90; O73 5.58 5.55 15.42; H74 6.13 6.20 15.86; H75 8.36 8.12 15.32; O79 10.88 5.49 15.44; H80 11.42 6.07 15.99; O82 11.07 11.06 15.36; H83 11.65 11.68 15.83; H84 13.88 13.55 15.34"}, "after_the_step": {"moving_atoms": "Ge₂Si₄C₃H₁₃O₃", "modes_given": "42 of 75", "bands": [{"assignment": "O–H stretch of weakly hydrogen-bonded OH on Si", "at": "O73 O82", "modes": 2, "harmonic_per_cm": {"r²SCAN+rVV10": 3760, "rev-vdW-DF2": 3644, "PBEsol": 3604}, "range_per_cm": [3753, 3768], "with_anharmonicity_per_cm": 3564, "harmonic_with_D_per_cm": 2737, "bond_Å": {"r²SCAN+rVV10": 0.964, "rev-vdW-DF2": 0.974, "PBEsol": 0.977}, "force_constant_eV_per_Å2": 48.6, "hydrogen_bond": "2.44 Å from H to C"}, {"assignment": "antisymmetric C–H stretch of CH₃ on Si", "at": "C86 C90 C94", "modes": 6, "harmonic_per_cm": {"r²SCAN+rVV10": 3092, "rev-vdW-DF2": 3007, "PBEsol": 3032}, "range_per_cm": [3075, 3105], "by_field_per_cm": {"normal": 3080, "in_plane": 3097}, "with_anharmonicity_per_cm": 2964, "harmonic_with_D_per_cm": 2287, "normal_intensity_km_per_mol": {"r²SCAN+rVV10": 11, "rev-vdW-DF2": 11, "PBEsol": 5.7}, "in_plane_intensity_km_per_mol": {"PBEsol": 30}, "bond_Å": {"r²SCAN+rVV10": 1.095, "rev-vdW-DF2": 1.103, "PBEsol": 1.104}, "force_constant_eV_per_Å2": 29.9}, {"assignment": "symmetric C–H stretch of CH₃ on Si", "at": "C86 C90 C94", "modes": 3, "harmonic_per_cm": {"r²SCAN+rVV10": 2997, "rev-vdW-DF2": 2922, "PBEsol": 2930}, "range_per_cm": [2990, 3016], "with_anharmonicity_per_cm": 2869, "harmonic_with_D_per_cm": 2152, "normal_intensity_km_per_mol": {"r²SCAN+rVV10": 3.3, "rev-vdW-DF2": 3.2, "PBEsol": 1.8}, "in_plane_intensity_km_per_mol": {"PBEsol": 6.2}, "bond_Å": {"r²SCAN+rVV10": 1.095, "rev-vdW-DF2": 1.104, "PBEsol": 1.105}, "force_constant_eV_per_Å2": 29.8}, {"assignment": "Ge–H stretch of GeH on three Si", "at": "Ge50", "modes": 1, "harmonic_per_cm": {"r²SCAN+rVV10": 2079, "rev-vdW-DF2": 1995, "PBEsol": 2026}, "with_anharmonicity_per_cm": 1998, "harmonic_with_D_per_cm": 1480, "bond_Å": {"r²SCAN+rVV10": 1.537, "rev-vdW-DF2": 1.551, "PBEsol": 1.544}, "force_constant_eV_per_Å2": 15.2}, {"assignment": "Ge–H stretch of GeH on Ge and two Si", "at": "Ge56", "modes": 1, "harmonic_per_cm": {"r²SCAN+rVV10": 2067, "rev-vdW-DF2": 1978, "PBEsol": 1997}, "with_anharmonicity_per_cm": 1989, "harmonic_with_D_per_cm": 1471, "bond_Å": {"r²SCAN+rVV10": 1.542, "rev-vdW-DF2": 1.556, "PBEsol": 1.551}, "force_constant_eV_per_Å2": 14.8}, {"assignment": "antisymmetric deformation of CH₃ on Si", "at": "C86 C90 C94", "modes": 6, "harmonic_per_cm": {"r²SCAN+rVV10": 1442, "rev-vdW-DF2": 1400, "PBEsol": 1375}, "range_per_cm": [1429, 1454], "harmonic_with_D_per_cm": 1039, "normal_intensity_km_per_mol": {"r²SCAN+rVV10": 11, "rev-vdW-DF2": 11, "PBEsol": 12}, "in_plane_intensity_km_per_mol": {"PBEsol": 120}}, {"assignment": "umbrella of CH₃ on Si", "at": "C86 C90 C94", "modes": 3, "harmonic_per_cm": {"r²SCAN+rVV10": 1260, "rev-vdW-DF2": 1232, "PBEsol": 1198}, "range_per_cm": [1256, 1274], "by_field_per_cm": {"normal": 1271, "in_plane": 1258}, "harmonic_with_D_per_cm": 1002, "normal_intensity_km_per_mol": {"r²SCAN+rVV10": 35, "rev-vdW-DF2": 28, "PBEsol": 35}, "in_plane_intensity_km_per_mol": {"PBEsol": 180}}, {"assignment": "antisymmetric Si–O stretch of O on two Si", "at": "O79", "modes": 1, "harmonic_per_cm": {"r²SCAN+rVV10": 1050, "rev-vdW-DF2": 1008, "PBEsol": 1017}, "harmonic_with_D_per_cm": 1054, "bond_Å": {"r²SCAN+rVV10": 1.641, "rev-vdW-DF2": 1.655, "PBEsol": 1.652}, "force_constant_eV_per_Å2": 23.8}, {"assignment": "bend of OH on Si", "at": "O73 O82", "share_percent": 35, "mixed_with": "Si–O stretch of OH on Si (32%); motion of the slab's own bonds (19%)", "modes": 2, "harmonic_per_cm": {"r²SCAN+rVV10": 902, "rev-vdW-DF2": 867, "PBEsol": 883}, "range_per_cm": [901, 905]}, {"assignment": "rock of CH₃ on Si", "at": "C86 C90 C94", "share_percent": 72, "modes": 3, "harmonic_per_cm": {"r²SCAN+rVV10": 867, "rev-vdW-DF2": 845, "PBEsol": 837}, "range_per_cm": [856, 877], "by_field_per_cm": {"normal": 876, "in_plane": 866}, "harmonic_with_D_per_cm": 744, "normal_intensity_km_per_mol": {"r²SCAN+rVV10": 51, "rev-vdW-DF2": 54, "PBEsol": 48}, "in_plane_intensity_km_per_mol": {"PBEsol": 480}}, {"assignment": "Si–O stretch of OH on Si", "at": "O73 O82", "share_percent": 56, "mixed_with": "bend of OH on Si (21%); motion of the slab's own bonds (17%)", "modes": 2, "harmonic_per_cm": {"r²SCAN+rVV10": 809, "rev-vdW-DF2": 775, "PBEsol": 789}, "bond_Å": {"r²SCAN+rVV10": 1.657, "rev-vdW-DF2": 1.675, "PBEsol": 1.667}, "force_constant_eV_per_Å2": 24.4}, {"assignment": "rock of CH₃ on Si", "at": "C86 C90 C94", "share_percent": 64, "mixed_with": "antisymmetric Si–C stretch of CH₃ on Si (19%)", "modes": 2, "harmonic_per_cm": {"r²SCAN+rVV10": 770, "rev-vdW-DF2": 750, "PBEsol": 744}, "range_per_cm": [767, 773], "normal_intensity_km_per_mol": {"r²SCAN+rVV10": 10, "rev-vdW-DF2": 10, "PBEsol": 6.7}, "in_plane_intensity_km_per_mol": {"PBEsol": 57}}, {"assignment": "antisymmetric Si–C stretch of CH₃ on Si", "at": "C86 C90 C94", "share_percent": 61, "mixed_with": "rock of CH₃ on Si (33%)", "modes": 2, "harmonic_per_cm": {"r²SCAN+rVV10": 703, "rev-vdW-DF2": 682, "PBEsol": 680}, "range_per_cm": [701, 707], "normal_intensity_km_per_mol": {"r²SCAN+rVV10": 0.4, "rev-vdW-DF2": 0.5, "PBEsol": 0.0}, "in_plane_intensity_km_per_mol": {"PBEsol": 7.8}, "bond_Å": {"r²SCAN+rVV10": 1.862, "rev-vdW-DF2": 1.873, "PBEsol": 1.869}, "force_constant_eV_per_Å2": 15.0}, {"assignment": "rock of CH₃ on Si", "at": "C86 C90 C94", "modes": 1, "harmonic_per_cm": {"r²SCAN+rVV10": 688, "rev-vdW-DF2": 672, "PBEsol": 659}, "harmonic_with_D_per_cm": 516, "normal_intensity_km_per_mol": {"r²SCAN+rVV10": 0.0, "rev-vdW-DF2": 0.0, "PBEsol": 0.0}, "in_plane_intensity_km_per_mol": {"PBEsol": 4.2}}, {"assignment": "symmetric Si–C stretch of CH₃ on Si", "at": "C90 C94", "share_percent": 51, "mixed_with": "symmetric Si–O stretch of O on two Si (32%)", "modes": 1, "harmonic_per_cm": {"r²SCAN+rVV10": 661, "rev-vdW-DF2": 639, "PBEsol": 643}, "normal_intensity_km_per_mol": {"r²SCAN+rVV10": 0.4, "rev-vdW-DF2": 0.1, "PBEsol": 0.4}, "in_plane_intensity_km_per_mol": {"PBEsol": 27}, "bond_Å": {"r²SCAN+rVV10": 1.866, "rev-vdW-DF2": 1.876, "PBEsol": 1.873}, "force_constant_eV_per_Å2": 14.6}, {"assignment": "bend of GeH on Ge and two Si", "at": "Ge56", "modes": 2, "harmonic_per_cm": {"r²SCAN+rVV10": 585, "rev-vdW-DF2": 548, "PBEsol": 550}, "range_per_cm": [570, 599], "harmonic_with_D_per_cm": 417, "normal_intensity_km_per_mol": {"r²SCAN+rVV10": 0.5, "rev-vdW-DF2": 0.5, "PBEsol": 0.4}}, {"assignment": "symmetric Si–C stretch of CH₃ on Si", "at": "C86 C90 C94", "share_percent": 36, "mixed_with": "symmetric Si–O stretch of O on two Si (32%)", "modes": 1, "harmonic_per_cm": {"r²SCAN+rVV10": 575, "rev-vdW-DF2": 551, "PBEsol": 556}, "harmonic_with_D_per_cm": 527, "normal_intensity_km_per_mol": {"r²SCAN+rVV10": 0.4, "rev-vdW-DF2": 0.3, "PBEsol": 0.3}, "in_plane_intensity_km_per_mol": {"PBEsol": 30}, "bond_Å": {"r²SCAN+rVV10": 1.863, "rev-vdW-DF2": 1.874, "PBEsol": 1.87}, "force_constant_eV_per_Å2": 14.8}, {"assignment": "bend of GeH on three Si", "at": "Ge50", "modes": 2, "harmonic_per_cm": {"r²SCAN+rVV10": 560, "rev-vdW-DF2": 537, "PBEsol": 539}, "range_per_cm": [536, 566], "harmonic_with_D_per_cm": 402, "normal_intensity_km_per_mol": {"r²SCAN+rVV10": 1.1, "rev-vdW-DF2": 0.9, "PBEsol": 0.8}}, {"assignment": "skeletal bend at Si on three C and O", "at": "Si85", "share_percent": 55, "mixed_with": "motion of the slab's own bonds (26%)", "modes": 1, "harmonic_per_cm": {"r²SCAN+rVV10": 304, "rev-vdW-DF2": 290, "PBEsol": 293}, "harmonic_with_D_per_cm": 280, "in_plane_intensity_km_per_mol": {"PBEsol": 1.0}}], "positions_Å": "Si49 6.06 5.08 13.90; Ge50 8.77 7.82 13.88; Si53 10.49 6.09 13.93; Si55 11.54 10.61 13.85; Ge56 14.37 13.21 13.88; O73 5.74 5.45 15.49; H74 4.85 5.76 15.69; H75 8.35 8.18 15.31; O79 10.78 5.75 15.51; O82 11.08 11.02 15.39; H83 11.37 11.87 15.73; H84 14.00 13.51 15.34; Si85 11.71 4.92 16.58; C86 11.22 5.47 18.29; H87 11.39 6.54 18.41; H88 10.16 5.28 18.46; H89 11.80 4.95 19.06; C90 11.37 3.10 16.34; H91 12.04 2.49 16.96; H92 11.51 2.84 15.29; H93 10.33 2.87 16.61; C94 13.51 5.31 16.24; H95 13.75 5.10 15.20; H96 14.17 4.72 16.88; H97 13.69 6.38 16.43"}, "difference_spectrum": {"about": "r²SCAN+rVV10's harmonic spectrum of the moving groups alone, after the step less before, for a field along the normal, with Gaussian lines 20 cm⁻¹ wide at half height. These are its largest peaks above 970 cm⁻¹ that come from the bands given, each as the km/mol of one line of the same height. A band that only shifts makes a loss beside a gain, though one of the two can be too low or too weak to be listed. Gases aren't included. Nor are any groups that were held, whose intensities can change by as much or more, as an adsorbate screens or turns them.", "peaks": [{"per_cm": 3801, "mostly": "O–H stretch of OH on Si"}, {"per_cm": 3759, "mostly": "O–H stretch of weakly hydrogen-bonded OH on Si"}, {"per_cm": 3076, "gain": 9.3, "mostly": "antisymmetric C–H stretch of CH₃ on Si"}, {"per_cm": 3016, "mostly": "symmetric C–H stretch of CH₃ on Si"}, {"per_cm": 2992, "gain": 1.2, "mostly": "symmetric C–H stretch of CH₃ on Si"}, {"per_cm": 2072, "mostly": "Ge–H stretch of GeH on Ge and two Si"}, {"per_cm": 2039, "mostly": "Ge–H stretch of GeH on three Si"}, {"per_cm": 1445, "gain": 8.9, "mostly": "antisymmetric deformation of CH₃ on Si"}, {"per_cm": 1273, "gain": 29, "mostly": "umbrella of CH₃ on Si"}, {"per_cm": 1050, "mostly": "antisymmetric Si–O stretch of O on two Si"}], "held_groups": "By PBEsol's forces in fields of ±0.1 V/Å, and with each bond as a local mode, the held bonds' stretches' summed normal intensity goes from 54 to 54 km/mol for 2 Ge–H and from 18 to 12 km/mol for 1 O–H."}, "run_times": ["r²SCAN+rVV10 relaxation in VASP, after a rough warm-up in PBEsol, 2 runs (84 to 96 atoms): 702 to 1,171 s each on 32 vCPUs (AMD EPYC).", "r²SCAN+rVV10 force constants and dipole derivatives by finite differences in VASP, after a rough warm-up in PBEsol, 17 runs (84 to 96 atoms): 1,345 to 6,385 s each on 32 vCPUs (AMD EPYC, Intel Xeon).", "r²SCAN+rVV10 forces in two fields along the normal in VASP, after a rough warm-up in PBEsol, 2 runs (84 to 96 atoms): 567 to 854 s each on 32 vCPUs (AMD EPYC).", "rev-vdW-DF2 relaxation in VASP, after a rough warm-up in PBEsol, 2 runs (84 to 96 atoms): 889 to 2,554 s each on 16 vCPUs (AMD EPYC, Intel Xeon).", "rev-vdW-DF2 force constants and dipole derivatives by finite differences in VASP, after a rough warm-up in PBEsol, 15 runs (84 to 96 atoms): 1,006 to 11,236 s each on 16 vCPUs (AMD EPYC, Intel Xeon).", "rev-vdW-DF2 forces in two fields along the normal in VASP, after a rough warm-up in PBEsol, 2 runs (84 to 96 atoms): 681 to 1,102 s each on 16 vCPUs (AMD EPYC).", "PBEsol relaxation in VASP, after a rough warm-up in PBEsol, 2 runs (84 to 96 atoms): 559 to 737 s each on 16 vCPUs (AMD EPYC).", "PBEsol force constants and dipole derivatives by finite differences in VASP, after a rough warm-up in PBEsol, 15 runs (84 to 96 atoms): 642 to 5,683 s each on 16 vCPUs (AMD EPYC, Intel Xeon).", "PBEsol Born charges by perturbation theory in VASP, after a rough warm-up in PBEsol, 2 runs (84 to 96 atoms): 1,079 to 2,381 s each on 16 vCPUs (AMD EPYC, Intel Xeon).", "PBEsol forces in two fields along the normal in VASP, after a rough warm-up in PBEsol, 2 runs (84 to 96 atoms): 542 to 556 s each on 16 vCPUs (AMD EPYC, Intel Xeon)."]}